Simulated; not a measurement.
{"formula": "Sr2Pd", "space_group": "Pnma", "property": "optical response and colour of a metal", "method": {"name": "r²SCAN", "program": "dft", "known_error": "In our tests on 21 metals, its reflectance near 633 nm missed the measured one by 4 percentage points in the median, but by 19 to 28 in copper, TiN and AuAl₂, and in an earlier test by 38 in VN."}, "notes": ["The spectrum is that of independent particles, without local fields or spin–orbit coupling. The free electrons' damping isn't calculated, but taken as 0.1 eV. The transitions between bands are smeared by 0.1 eV, and their lifetimes, which would smooth peaks and dips, are left out.", "A reflectance is a flat surface's at normal incidence, and the colour is that of its mirror reflection in daylight. They and ε are means over polarisations. The film is free-standing and has that mean ε, and the sunlight is AM1.5G. The sphere is far smaller than the wavelength, and a value for a range is a mean over photon energy. The dip is the lowest clear local minimum from 390 to 750 nm, and its place is only rough.", "The lowest plasmon is taken as the first energy at which ε₁ rises through zero with an ε₂ under 2, or under 5 if that zero is sharp. The strongest peak of energy loss can lie far higher."], "values": {"unscreened_plasma_energy_of_free_electrons_eV": 2.18, "least_unscreened_plasma_energy_over_polarisations_eV": 2.02, "polarisation_of_plasmon_and_onset": "along c", "lowest_plasmon_eV": 6.33, "interband_onset_eV": null, "reflectance_percent": {"450 nm": 37, "550 nm": 49, "633 nm": 59, "650 nm": 61}, "permittivity_at_633_nm": {"ε1": -6.1, "ε2": 8.4}, "dip_in_reflectance": {"wavelength_nm": 450, "reflectance_percent": 37}, "interband_ε2": {"0.5 eV": 45, "0.75 eV": 37, "1 eV": 36, "1.25 eV": 31, "1.5 eV": 19, "2 eV": 8.0, "3 eV": 6.6, "5 eV": 2.7}, "plasmonic_quality_−ε1/ε2_at_633_nm": 0.72, "colour_CIELAB": {"L*": 76, "a*": 3, "b*": 13, "C*": 13}, "sunlight_absorbed_by_an_opaque_piece_percent": 43, "daylight_through_a_10_nm_film_percent": 48, "width_of_hyperbolic_range_eV": 0.0, "absorption_of_a_small_sphere_in_water_um2_per_um3": {"400 to 700 nm": 34, "700 to 1350 nm": 6.0}, "mean_interband_ε2_from_800_to_2500_nm": 33}, "structure": {"cell": {"a": 8.353, "b": 4.784, "c": 9.822}, "sites": [["Sr", "4c", 0.0189, 0.25, 0.1673], ["Sr", "4c", 0.1487, 0.25, 0.5689], ["Pd", "4c", 0.2606, 0.25, 0.8811]], "relaxed_in": "r²SCAN", "starting_structure": "a calculated one from the Materials Project"}, "ground_state": {"method": "r²SCAN", "program": "dft", "energy_above_hull_meV_per_atom": 51, "magnetic_order": "none"}, "notes_on_the_results": {"notes": ["The free electrons' plasma energy is 2.18 eV (2.2 along a, 2.0 along b and 2.3 along c). The plasmon is given for light polarised along c, where the crystal conducts best. That polarisation's ε₁ first rises through zero at 0.33 eV, but with an ε₂ of 58 that is too damped to count as a plasmon. The lowest zero that is sharp, or has little loss, is the plasmon at 6.33 eV. By axis, the lowest plasmons are: 6.29 eV (a zero at 0.30 eV is too damped) along a, 6.50 eV (a zero at 0.31 eV is too damped) along b and 6.33 eV (a zero at 0.33 eV is too damped) along c.", "Up to 8 eV, the mean ε₂ of the transitions between bands has a local peak of 1.9 at 7.3 eV. For light polarised along c, the ε₂ of the transitions between bands is already over 1 at 0.3 eV, the lowest energy that is looked at, so no onset is given. A clear window, in which it stays under 1 just above the plasmon, is looked for only where the plasmon lies under 5 eV.", "At 633 nm, depending on the polarisation, it reflects 61% along a, 61% along b and 55% along c, a contrast of 7 points by the unrounded values.", "The absorption of a small sphere of it in water has no strong, clear peak between 0.5 and 5 eV, but rises to 130 μm² per μm³ by 5 eV. The sphere's plasmon needs ε₁ near −3.5 and a small ε₂.", "From 2.68 eV to 3.15 eV, ε₁ is negative for one polarisation and positive for another, and that is the widest of several such stretches. But to count as hyperbolic it has to be larger in size than ε₂ in both, and no such range is 0.05 eV wide. Within that stretch it comes nearest at 3.04 eV, where ε is −1.7 + 6.3i along a, −1.4 + 6.7i along b and 0.52 + 6.9i along c.", "The remaining notes are on the crystal's structure and ground state.", "Another structure of this formula, one from Alexandria in space group C2/m, lies 39 meV per atom below the crystal."]}, "run_times": {"this_property": ["r²SCAN single point with independent-particle optics (12 atoms, 168 k-points, 165 empty bands): 50 min on 4 vCPUs (AMD EPYC)."]}}